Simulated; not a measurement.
{"what": "Modifying a surface, as before an etch: O replaced by S, on bare α-quartz SiO₂(0001), closed by siloxane bridges", "coverage": "4 exchanges in the cell, which is 2.8 per nm², or 4/7 for each (1×1) cell of the unreconstructed face", "series": "The coverage changes, through 1, 2, 4, 5, 7 and 10 in the cell.", "method": "Plane-wave PAW DFT in our DFT code, with a smooth cutoff centred on 570 eV, a Γ-centred 2×2 mesh, a dipole correction, and Gaussian smearing of 0.02 eV, extrapolated to zero. Slabs and gases were relaxed in r²SCAN+rVV10. RPBE, rev-vdW-DF2 and HSE06 are single points on the r²SCAN+rVV10 structures and lattice, and of those only rev-vdW-DF2 has dispersion. The cell keeps the untreated lattice, so a modified layer can be strained. Energies have no zero-point, thermal or spin–orbit terms, and none is a barrier. Each slab's energy had a search for lower electronic states, spin-polarised ones included (a lighter one in HSE06). Each gas is the lowest of a few shapes, in each functional's own lowest spin, which needn't be the measured ground state.", "starting_surface": "H₁₄O₇₇Si₃₅, over 143.6 Å². The slab was cut from the bulk crystal, with five planes of Si. Its lowest layers are held at the bulk's places, and their cut bonds are capped with OH. Its top was annealed with the learned potential PET-MAD-S 1.6, and r²SCAN+rVV10 then chose among several forms. Its highest filled level lies at its back.", "search": "Basin hopping with short anneals, on the learned potentials PET-MAD-XS and PET-MAD-S (1.6), which have no spin, tried 5,793 structures, with the added atoms on the surface, in its bonds and beneath it. From the lowest, 400 more were tried on another learned potential. The lowest structures at a neighbouring coverage (after a further search) were also tried here, first on a learned potential. The structure shown was missed by this coverage's own search, and found by a further search from a neighbouring coverage's lowest. The surface's own atoms could move, but none was added or lost beyond the exchange, which fixes only the net composition. A structure didn't count if a molecule had come off, if two like added atoms had bonded, if one lay among the held atoms, or if it stood over 6 Å above the starting top. DFT calculated 22 of them and relaxed 18, with PET-MAD-S choosing the optimiser's steps. The lowest in this cell needn't be the real surface's form, nor one that it can reach.", "known_errors": "This surface's values haven't been checked against measurements. On elemental metals, r²SCAN+rVV10 overbound 14 measured adatoms by a mean 12% of their bonds (0.41 eV), and RPBE erred by 5%. Against nine measured enthalpies of reactions among main-group gases, the bare electronic energies were off by a mean 2% (0.16 eV) in r²SCAN+rVV10, 8% in RPBE, 5% in rev-vdW-DF2 and 2% in HSE06. Against four of tungsten's fluorides, which also lack spin–orbit coupling, r²SCAN+rVV10 overbound by a mean 7% (0.9 eV). Removal energies haven't been checked against measurements, and aren't etch rates. They can jump by several eV between coverages, with how well the hole heals. Of about 1,600 whose remaining atoms another calculation also reached, a fifth were over 10% lower with the rest in its lowest known form. RPBE's removal energies can be far below the others'. In one test each on Si, TiN and HfO₂, relaxing the slabs in RPBE at its own volume raised them by 1, 5 and 19% (up to 0.65 eV), which closed under a fifth of that difference. A second search, twice as hard and from another seed, ended over 0.05 eV a cell above or below the first in 3 of 78 plain overlayers, and in 33 of 76 rebuilt layers. Those 33 differed by a median 3% of the mean reaction energy (0.04 eV), and four by over 10%. On the same structures and one k-point, VASP differed from our DFT code by a mean 0.7% in both 173 reaction energies (0.01 eV) and 100 removal energies (0.03 eV). Lower structures can still have been missed. A rebuilt layer's shift of levels depends on the structure that its search ended in, which all the methods share. In 76 such layers a second search moved it by a mean 22% (0.24 eV) in r²SCAN+rVV10, and by up to 2 eV, with a change of sign. It moved 78 plain overlayers' shifts by a mean 4%, and seven of those by 0.05 to 0.5 eV.", "lowest_structure_in_r²SCAN+rVV10": "Back bonds broken in the cell, besides those of the atoms that were exchanged: 0. Added atoms that lie beneath a neighbour: 1. Atoms other than H, N, O, S and halogens that lie over 1.2 Å from the starting places that they best match: 2 Si (up to 1.9 Å; 1 lifted by over 1.5 Å, and at most 1.9).", "reaction_energies_eV (negative is downhill)": [{"reaction": "O(surface) + H₂S(g) → S(surface) + H₂O(g)", "mean_from_the_starting_surface": {"r²SCAN+rVV10": 1.46, "RPBE": 1.14, "rev-vdW-DF2": 1.27, "HSE06": 1.37}, "methods_on_its_sign": "they agree", "mean_from_2_to_4_in_the_cell": {"r²SCAN+rVV10": 1.27, "RPBE": 0.65, "rev-vdW-DF2": 0.99, "HSE06": 1.08}}, {"reaction": "O(surface) + 1/2 S₂(g) → S(surface) + 1/2 O₂(g)", "mean_from_the_starting_surface": {"r²SCAN+rVV10": 3.13, "RPBE": 2.74, "rev-vdW-DF2": 2.93, "HSE06": 3.05}, "methods_on_its_sign": "they agree"}], "the_modified_layer": {"about": "All in r²SCAN+rVV10, as means over each group. For the surface's own atoms, two numbers are the values before and after the modification. Bonds are judged by distance. A back bond joins two of the starting surface's atoms, other than H and terminal groups, and counts as broken once it's 25% longer or another atom has gone into it. ICOHP (more negative for a stronger covalent bond, and not a bond energy) and the bond order ICOBI come from our DFT code's own, still provisional projection, and compare only between bonds of the same elements. Bader's charges are left out where their basins are in doubt. Löwdin's depend on the projection, and show only trends.", "added_atoms": [{"atoms": "3 S, bonded to 2 Si", "height_over_those_Å": 1.12, "Bader_charge_e": -1.41, "Löwdin_charge_e": -0.32, "S–Si": {"length_Å": 2.131, "range_Å": [2.1, 2.16], "ICOHP_eV": -7.14, "ICOBI": 0.91}}, {"atoms": "1 S, bonded to 2 Si, with at least one of those over 0.6 Å above it", "height_over_those_Å": -0.42, "Bader_charge_e": -1.41, "Löwdin_charge_e": -0.34, "S–Si": {"length_Å": 2.143, "ICOHP_eV": -7.01, "ICOBI": 0.88}}], "lowest_and_highest_added_atom_over_the_starting_top_Å": [-2.57, 2.7], "mean_distance_to_the_nearest_like_added_atom_Å": {"S": 3.54}, "the_surface's_atoms": [{"atoms": "4 Si, bonded to 1 S of the added atoms", "rise_Å": 0.36, "Bader_charge_e": [3.36, 3.23], "change_of_Löwdin_charge_e": -0.23, "back_bonds_an_atom": {"before": 4.0, "kept": 3.0, "lost_in_the_exchange": 1.0}, "kept_back_bonds": {"to": "O", "length_Å": [1.611, 1.62], "ICOHP_eV": [-9.11, -8.78], "ICOBI": [0.758, 0.753]}}, {"atoms": "1 Si, bonded to 2 S of the added atoms", "rise_Å": 0.74, "Bader_charge_e": [3.35, 3.08], "change_of_Löwdin_charge_e": -0.47, "back_bonds_an_atom": {"before": 4.0, "kept": 2.0, "lost_in_the_exchange": 2.0}, "kept_back_bonds": {"to": "O", "length_Å": [1.609, 1.622], "ICOHP_eV": [-9.05, -8.41], "ICOBI": [0.752, 0.741]}}, {"atoms": "1 lifted Si, bonded to 2 S of the added atoms", "rise_Å": 1.92, "Bader_charge_e": [3.35, 3.07], "change_of_Löwdin_charge_e": -0.47, "back_bonds_an_atom": {"before": 4.0, "kept": 2.0, "lost_in_the_exchange": 2.0}, "kept_back_bonds": {"to": "O", "length_Å": [1.606, 1.628], "ICOHP_eV": [-9.14, -8.11], "ICOBI": [0.762, 0.724]}}], "broken_back_bonds_in_the_cell": 0}, "levels_eV": {"about": "The edges are the highest filled and lowest empty levels on the mesh, from the vacuum over the top face. The whole slab's are often states of its untreated back, so the upper half's take only levels with a third or more of their weight above about the starting slab's middle, and can jump by 1 eV or more as a level crosses that share. They are a thin slab's, which may be surface states, and aren't the bulk's ionisation energy or electron affinity.", "edges": {"r²SCAN+rVV10": {"before": {"whole_slab": [-8.75, -2.26], "upper_half": [-8.84, -1.56]}, "after": {"whole_slab": [-6.61, -2.27], "upper_half": [-6.61, -2.27]}}, "HSE06": {"before": {"whole_slab": [-9.69, -1.99], "upper_half": [-9.74, -1.36]}, "after": {"whole_slab": [-7.14, -1.99], "upper_half": [-7.14, -1.99]}}}, "rise_of_the_vacuum_level_over_the_held_atoms'_potential": {"r²SCAN+rVV10": -0.1, "RPBE": -0.09, "rev-vdW-DF2": -0.13, "HSE06": -0.13}}, "other_structures": {"others_that_r²SCAN+rVV10_relaxed_to_within_0.01_to_0.2_eV_a_cell": 1, "some_with_other_sites_or_bonds (which needn't be the next lowest)": [{"r²SCAN+rVV10_energy_above_this_one_eV_a_cell": 0.15, "added_atoms": "3 S bonded to 2 Si; 1 S bonded to 2 Si, with at least one of those over 0.6 Å above it. Broken bonds of the surface's own: 1. New ones: 1."}, {"r²SCAN+rVV10_energy_above_this_one_eV_a_cell": 0.36, "added_atoms": "4 S bonded to 2 Si. Broken bonds of the surface's own: 0."}]}, "structure": {"about": "Relaxed in r²SCAN+rVV10, in Cartesian Å, and without its 49 deepest atoms.", "cell": [[12.878, 0.0, 0.0], [-6.439, 11.153, 0.0], [0.0, 0.0, 27.0]], "added": ["S 3.51 6.17 12.64", "S 4.41 2.66 11.61", "S 3.59 2.40 8.03", "S 3.36 5.68 7.36"], "others": ["Si 4.21 4.72 11.21", "Si 2.51 6.46 10.77", "O 0.91 6.55 10.71", "O 5.60 5.26 10.59", "O 1.69 1.94 10.38", "O 2.99 5.00 10.16", "O 3.72 0.24 10.06", "O 4.52 9.84 10.05", "Si 3.26 1.81 10.04", "O 6.34 0.48 9.95", "O 1.91 10.00 9.93", "O -3.61 8.12 9.91", "O 3.10 7.66 9.88", "O 10.07 3.72 9.87", "O 6.61 8.29 9.86", "O -5.93 10.87 9.86", "O -0.89 1.96 9.85", "O 7.37 3.53 9.82", "O -1.24 9.27 9.70", "O -1.46 6.66 9.67", "O 8.84 1.42 9.61", "O -0.18 4.44 9.58", "Si 0.52 1.28 9.48", "Si 0.00 6.03 9.47", "Si 6.64 4.91 9.42", "Si 3.19 9.18 9.40", "Si 5.97 9.69 9.39", "O 7.81 6.02 9.38", "Si -1.38 10.84 9.35", "Si 7.81 0.23 9.32", "Si -1.35 3.38 9.25", "Si 8.76 2.99 9.24", "Si -2.15 8.03 9.23", "Si 7.90 7.61 9.21", "O 0.64 6.50 8.05", "O 5.97 4.79 7.97", "O 0.76 1.50 7.89", "O 5.83 9.74 7.77", "O 3.28 9.34 7.77", "O -1.37 11.00 7.73", "O 7.65 0.08 7.71", "O -1.49 3.28 7.64", "O 7.97 8.02 7.64", "O 8.78 3.24 7.62", "O -2.31 8.02 7.61", "Si 2.01 1.52 6.86", "Si 4.58 9.43 6.79", "Si -0.07 10.99 6.76", "Si 10.10 3.07 6.69", "Si -3.62 7.83 6.68", "Si 1.41 6.16 6.66", "Si 5.14 4.74 6.59", "O 2.00 0.04 6.18", "O 9.18 6.34 6.11", "O 4.63 8.00 6.07", "O 10.05 1.59 6.07", "O -0.08 9.55 6.05", "O 0.78 4.83 5.99", "O 5.34 3.28 5.95", "O 6.49 0.95 5.60", "O 1.21 7.36 5.58", "O 1.95 2.53 5.58", "O 4.67 10.49 5.58", "O 5.78 5.73 5.48", "O 10.26 4.08 5.45", "O -3.54 8.85 5.45", "Si -3.97 10.30 4.89", "Si 1.54 3.93 4.89", "Si 0.63 8.71 4.89", "Si 6.14 2.33 4.89", "Si 5.22 7.11 4.89", "Si 10.74 0.74 4.89", "Si -3.05 5.52 4.89"]}, "run_times": ["r²SCAN+rVV10 relaxation of the starting surface in our DFT code, with other functionals' single points (126 atoms): 661 s on 16 vCPUs (AMD EPYC).", "r²SCAN+rVV10 relaxations of a gas in our DFT code, with other functionals' single points, 4 runs (2 to 3 atoms): 143 to 800 s each on 8 vCPUs (AMD EPYC).", "relaxations with the treatment undone, on the learned potential PET-MAD-S (1.6): 197 s on 16 vCPUs (Intel Xeon 6975P-C).", "HSE06 single points in our DFT code, from r²SCAN+rVV10's states (126 atoms): 1,270 s on 32 vCPUs (Intel Xeon).", "basin hopping on the learned potentials PET-MAD-XS and PET-MAD-S (1.6), 5 runs (126 atoms): 1,186 to 1,715 s each on 16 vCPUs (AMD EPYC, Intel Xeon).", "random changes to structures, with no calculation, 2 runs: 8 to 10 s each on 4 vCPUs (AMD EPYC).", "relaxations with a learned potential, and not DFT, 5 runs (126 atoms): 2 to 17 s each on one shared H100.", "r²SCAN+rVV10 relaxations of a coverage's candidates in our DFT code, with other functionals' single points, 3 runs (126 atoms): 448 to 2,515 s each on 16 vCPUs (AMD EPYC, Intel Xeon 6975P-C).", "HSE06 single points in our DFT code, from r²SCAN+rVV10's states (126 atoms): 35 s on one H100."]}